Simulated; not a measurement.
{"formula": "ZnSe", "space_group": "F-43m", "property": "an insulator's quasiparticle gap, as photoemission measures it", "method": {"name": "G₀W₀, starting from the crystal as relaxed in r²SCAN", "program": "dft", "settings": {"start": "HSE06"}, "as_run": ["G₀W₀ from HSE06, by the DFT code, on the structure that r²SCAN relaxed in the DFT code, with the screening's full dependence on frequency and without spin–orbit coupling or phonons."], "by_quantity": ["band gap, least direct gap: G₀W₀ from HSE06"], "in_general": "One step of many-body perturbation theory corrects a starting functional's band edges for screened exchange and correlation. Excitons, phonons and spin–orbit coupling, which usually lower absorption edges, are left out. Started from r²SCAN it averaged 0.1 eV above 24 simple solids' measured gaps, and started from HSE06 0.3, scattering by 0.2. From r²SCAN, shallow filled d levels left gaps too narrow, by 1.4 eV in CuCl and 0.5 in ZnO, probably partly because our basis is incomplete. The DFT code calculates the quasiparticle levels. Our own scripts extrapolate them in plane waves and k-points, interpolate the corrections onto the crystal's denser bands, and for heavy atoms may estimate spin–orbit coupling from its effect in r²SCAN."}, "notes": ["G₀W₀ from HSE06, by the DFT code, on the structure that r²SCAN relaxed in the DFT code, with the screening's full dependence on frequency and without spin–orbit coupling or phonons."], "structure": {"cell": {"a": 5.666}, "sites": [["Zn", "4a", 0, 0, 0], ["Se", "4c", 0.25, 0.25, 0.25]], "relaxed_in": "r²SCAN", "starting_structure": "a measured one from the Crystallography Open Database"}, "values": {"band_gap_by_G₀W₀_from_HSE06_in_eV": 3.01, "least_direct_gap_by_G₀W₀_from_HSE06_in_eV": 3.01, "excess_of_the_least_direct_gap_over_the_band_gap_by_G₀W₀_from_HSE06_in_eV": 0}, "notes_on_the_results": {"notes": ["Band gap by G₀W₀: 3.01 eV, direct, at Γ.", "In HSE06, G₀W₀'s two edge states lie 2.43 eV apart. With bare exact exchange in place of HSE06's exchange and correlation they would lie 8.5 eV apart, so screening takes back 5.5 eV. The quasiparticles' weights Z are 0.80 at the top and 0.82 at the bottom.", "Convergence: 125 k-points, with the screening and the empty bands cut off at 100 eV, give an unconverged 2.95 eV. Extrapolating the mesh, from 64 and 125 points, changes that by +0.04 eV. Extrapolating the basis, by runs with harder PAW files and cutoffs of up to 600 eV on a coarser mesh, from r²SCAN, changes it by +0.01 eV. The numerical error is about ±0.07 eV, mostly from the basis.", "Spin–orbit coupling narrows r²SCAN's gap by 0.12 eV."], "on_the_method": {"caveats": ["The numerical error is about ±0.07 eV, mostly from the basis."], "uncertainty_of_the_calculation": {"band gap": "0.07 eV"}}}, "run_times": {"this_calculation": ["G₀W₀@HSE06 quasiparticle energies with their ground state, 2 runs (2 atoms, 117 bands, 100 eV screening cutoff): 15 s (4×4×4 k-mesh) and 34 s (5×5×5 k-mesh) on 4 vCPUs (Intel Xeon).", "G₀W₀@r²SCAN quasiparticle energies with their ground state, 4 runs (2 atoms, 2×2×2 k-mesh): from 2 s (117 bands, 100 eV screening cutoff) to 1.9 min (1,536 bands, 600 eV screening cutoff) on 4 vCPUs (Intel Xeon), summing to 2.7 min.", "r²SCAN single point with band energies, 2 runs (2 atoms, 6×6×6 k-mesh): 1 s (bands at 4 k-points) and 1 s (bands at 1 k-point) on 4 vCPUs (Intel Xeon).", "r²SCAN+SOC single point with band energies (2 atoms, 6×6×6 k-mesh, with a search for the band edges over many further k-points): 6 s on 4 vCPUs (Intel Xeon).", "Together these used 14 vCPU-minutes."]}}